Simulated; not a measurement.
{"formula": "YHf2Co3", "space_group": "P4/mmm", "property": "relaxed structure and formation energy", "method": {"name": "r²SCAN", "program": "dft", "known_error": "On magnetic metals in our tests, it missed measured formation enthalpies by 0.08 eV per atom and volumes by 2% on average. Its competing phases and elements may have used any of our builds. Put on one zero, their energies agreed within 0.13 meV per atom in nine of ten, but about one magnetic run in fifty ended in another state."}, "notes": ["A learned potential took the relaxation's first steps, and DFT finished it. No distortion of lower symmetry was looked for, except any that an order of spins or orbitals brings, so the crystal may be unstable against one.", "The values with spin–orbit coupling rest on a further run, with no atom moved and the spins started along c. All the others leave it out.", "The hull is built from a list of measured and predicted phases of these elements, in the same method. Most of those were relaxed by a learned potential and then loosely by DFT, which in a few left the potential's cell as it was.", "In our tests the cohesive energies of 22 transition metals missed by 0.4 eV per atom on average, and a compound carries its elements' errors in proportion.", "The states at the Fermi level are averaged over about 0.1 eV.", "A label such as Co1 counts that element's sites, in the structure's order.", "The formation energy is relative to hcp Y (ferromagnetic in r²SCAN, unlike the real metal; the moments lower that metal by about 40 meV per Y atom), hcp Hf and ferromagnetic fcc Co (lower in r²SCAN than its usual form).", "Our list of phases has no other structure of this formula, so none was compared.", "r²SCAN puts the magnetic metals Cr, Fe and Co too low in energy beside many of their compounds, so one that has been made can seem unstable, most of all where that element is among its competing phases. In our tests, the formation energies of CoSb, Co₂P, Zr₂Co, HfCo₂, FeGe, FeSi and Cr₃Si lay about 0.1 to 0.2 eV per atom above measured ones, but those of Pt's alloys with Cr or Fe (CrPt₃, FePt, FePt₃ and Fe₃Pt) lay about as far below.", "r²SCAN can give a metal moments that are too large, or that the real one lacks, and can choose the wrong order."], "values": {"formation_energy_eV_per_atom": -0.317, "energy_above_hull_meV_per_atom": 0, "cohesive_energy_eV_per_atom": 5.49, "band_gap_eV": 0.0, "states_at_fermi_level_per_eV_per_atom": 0.32, "unenhanced_sommerfeld_coefficient_mJ_per_K2_per_mol_of_atoms": 0.76, "density_g_per_cm3": 10.18, "volume_Å3_per_atom": 16.92, "magnetic_order": "ferromagnetic", "kind_of_order_is_decided_in_this_method": true, "net_moment_μB_per_formula_unit": 2.3, "formation_energy_with_spin_orbit_eV_per_atom": -0.324, "band_gap_with_spin_orbit_eV": 0.0, "states_at_fermi_level_with_spin_orbit_per_eV_per_atom": 0.34, "dimensions_of_bonding": 3, "is_polar": false, "nearest_neighbours_Å": {"Hf–Co": 2.68, "Y–Co": 2.97}, "neighbours": {"Y": "8 Co at 2.97 Å, 4 Y at 3.22 Å and 2 Hf at 3.33 Å", "Hf": "8 Co (4 at 2.68 and 4 at 2.77 Å), 5 Hf (1 at 3.17 and 4 at 3.22 Å) and 1 Y at 3.33 Å", "Co1": "8 Hf at 2.77 Å and 6 Co (2 at 3.00 and 4 at 3.22 Å)", "Co2": "4 Hf at 2.68 Å, 4 Y at 2.97 Å and 5 Co (1 at 3.00 and 4 at 3.22 Å)"}, "lowest_mixture_of_other_formulas": [{"formula": "YHf4Co5", "space_group": "P4/mmm", "share_of_atoms": 0.833, "formation_energy_eV_per_atom": -0.353, "structure_is_from": "Alexandria"}, {"formula": "YCo", "space_group": "R-3m", "share_of_atoms": 0.167, "formation_energy_eV_per_atom": -0.116, "structure_is_from": "the Materials Project"}], "energy_above_that_mixture_meV_per_atom": -3}, "structure": {"cell": {"a": 3.216, "c": 9.818}, "sites": [["Y", "1a", 0, 0, 0], ["Hf", "2g", 0, 0, 0.3387], ["Co", "1d", 0.5, 0.5, 0.5], ["Co", "2h", 0.5, 0.5, 0.1947]], "relaxed_in": "r²SCAN", "before_relaxation": {"source": "a calculated one from the Alexandria database", "space_group": "P4/mmm", "cell": {"a": 3.179, "c": 9.893}, "sites": [["Y", "1a", 0, 0, 0], ["Hf", "2g", 0, 0, 0.3395], ["Co", "1d", 0.5, 0.5, 0.5], ["Co", "2h", 0.5, 0.5, 0.199]]}}, "notes_on_the_results": {"notes": ["The relaxed crystal is itself among the listed phases, one from Alexandria."]}, "run_times": {"relaxation_and_ground_state": ["The learned potential PET-OMat, first guess at the structure, which DFT may not use (6 atoms): 10 s on 4 vCPUs (AMD EPYC).", "r²SCAN single point, 20 runs: from 8 s (6 atoms, 324 k-points, light settings) to 42 s (12 atoms, 192 k-points, spin-polarised, light settings) on 4 vCPUs (AMD EPYC), summing to 8.1 min.", "r²SCAN single point, 2 runs (spin-polarised): 22 s (24 atoms, 121 k-points, light settings) and 26 s (12 atoms, 484 k-points) on 16 vCPUs (AMD EPYC).", "r²SCAN relaxation, 3 runs (spin-polarised): from 12 s (6 atoms, 392 k-points, 6 steps) to 28 s (12 atoms, 196 k-points, 4 steps) on 16 vCPUs (AMD EPYC), summing to 64 s.", "r²SCAN single point with band energies (6 atoms, 968 k-points, bands at 211 k-points, spin-polarised): 12 s on 16 vCPUs (AMD EPYC).", "r²SCAN single point with density of states (6 atoms, 243 k-points, 1,944-point k-mesh for the density of states, spin-polarised): 20 s on 4 vCPUs (AMD EPYC).", "r²SCAN+SOC single point with density of states (6 atoms, 243 k-points, 1,944-point k-mesh for the density of states): 27 s on 16 vCPUs (AMD EPYC).", "Together these used 75 vCPU-minutes."]}}